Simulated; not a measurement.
{"formula": "GaAl7N8", "space_group": "Cm", "property": "point defect", "of": {"defect": "interstitial H"}, "method": {"name": "DD-RSH-CAM supercell at one k-point, with the atoms relaxed from where r²SCAN left them after a search in PBEsol, and corrected for its size, with r²SCAN's changes of energy in a larger supercell of 128 atoms", "program": "VASP 6.6.1, with our DFT code for the band gap and the permittivities, and pydefect 0.10.1 for the correction", "known_error": "Hydrogen's levels were 0.13 eV from measured ones on average in eight semiconductors, though in wide gaps it came out deep where a shallow state is also seen; those tests had no larger supercell and no relaxation in the hybrid."}, "notes": ["Charges from +1 to −1 were calculated, in a supercell of 64 atoms whose images lie 9.6 Å apart. There, at one mean-value k-point, away from Γ, VASP relaxed 34 defect structures with PBEsol, and then, with r²SCAN, the best at each charge that the defect held. A relaxation stops, often at its first step in the second functional, once it is predicted to gain under 4 meV more in the first or 8 meV in the second, and that gain is counted. One that runs out of steps may have up to 50 meV left. The size correction (after Kumagai and Oba) uses a static permittivity of 7.9 to 9.2 by axis.", "VASP then relaxed the perfect cell and three of the defect's structures in DD-RSH-CAM, on the same lattice. The perfect cell's atoms moved by up to 0.01 Å, which gained 0.01 eV, and the defect's structures were given the same moves beforehand. The valence-band top is the perfect cell's highest level, moved by r²SCAN's step from its k-point to the true top, and the gap of 6.1 eV is DD-RSH-CAM's by our DFT code. DD-RSH-CAM's share of exact exchange falls from 100% at short range to 23% at long range, which is the inverse of the crystal's electronic permittivity, and is half way between at 0.3 Å.", "Only its likeliest places were calculated, so a lower one may have been missed. Only the nearest neighbours are listed, so longer bonds may be left out.", "The remaining notes are on the crystal's structure and ground state.", "The gap in r²SCAN is typically 20 to 30% too narrow, by our tests."], "structure": {"cell": {"a": 10.018, "b": 6.231, "c": 7.364, "beta": 132.88}, "sites": [["Ga", "2a", 0, 0, 0], ["Al", "2a", 0.0854, 0, 0.6667], ["Al", "2a", 0.5012, 0, 0.0005], ["Al", "2a", 0.5827, 0, 0.666], ["Al", "4b", 0.2511, 0.2502, 0.5007], ["Al", "4b", 0.3348, 0.2494, 0.1681], ["N", "2a", 0.3109, 0, 0.0007], ["N", "2a", 0.3929, 0, 0.6667], ["N", "2a", 0.8053, 0, 1], ["N", "2a", 0.8928, 0, 0.6602], ["N", "4b", 0.0613, 0.2506, 0.5007], ["N", "4b", 0.1471, 0.2547, 0.1709]], "relaxed_in": "r²SCAN", "starting_structure": "an ordered model of a disordered alloy, made by putting other elements into a structure from the Materials Project or the Crystallography Open Database and relaxing it with the learned potential PET-OMat"}, "values": {"host_band_gap_eV": 6.05, "stable_charges": [1, -1], "transition_levels": [{"charges": "+1/-1", "above_valence_band_eV": 3.72, "below_conduction_band_eV": 2.33}]}, "ground_state": {"method": "r²SCAN", "program": "our DFT code", "energy_above_hull_meV_per_atom": 3, "magnetic_order": "none"}, "notes_on_the_results": {"notes": ["With r²SCAN, VASP also relaxed the states that are stable or nearly so in a larger supercell, of 128 atoms whose images lie 11.8 Å apart, and corrected them likewise. That changed their energies by 0.00 eV at +1, −0.01 eV at 0 and +0.01 eV at −1. DD-RSH-CAM wasn't run in that cell, and its energies at those charges are given the same changes.", "As the Fermi level rises through the gap, the defect's charge goes from +1 to −1. (+1/−1) lies 3.72 eV above the valence-band top and 2.33 eV below the conduction-band bottom. It takes more than one electron at once (negative U), and there the charge 0 lies 0.85 eV higher.", "Counting from the valence-band top, the study from r²SCAN's energies, in HSE06's gap of 5.2 eV, has (+1/−1) at 3.08 eV. That puts (+1/−1) 2.14 eV below HSE06's conduction-band bottom.", "At a charge of +1, it has 1 N at 1.03 Å. At a charge of −1, it has 3 Al at 1.75 Å.", "The defect's own relaxation in DD-RSH-CAM gained 0.02 eV at +1, 0.01 eV at 0 and 0.01 eV at −1.", "From H₂ gas at 1000 K and 1 bar, whatever else that would form, H⁺ costs −0.84 eV with the Fermi level at the valence-band top."]}, "run_times": {"this_property": ["Our DFT code, r²SCAN DFPT permittivity and Born charges with their ground state (16 atoms, 63 k-points, 63-point k-mesh for the density and further k-points of its own for the field's response): 26 s on 4 vCPUs (Intel Xeon 6975P-C).", "Our DFT code, RPA@r²SCAN dielectric matrix at one q-point with its ground state (16 atoms, 4 k-points, 703 empty bands, 150 eV screening cutoff): 12 s on 16 vCPUs (AMD EPYC).", "Our DFT code, DD-RSH-CAM single point (16 atoms, 32 k-points): 19 s on 16 vCPUs (AMD EPYC 9R45).", "Our DFT code, r²SCAN single point (16 atoms, 63 k-points): 11 s on 4 vCPUs (Intel Xeon Platinum 8259CL).", "Our DFT code, HSE06 single point (16 atoms, 32 k-points): 27 s on 16 vCPUs (Intel Xeon).", "Our DFT code, r²SCAN single point with band energies (16 atoms, 108 k-points, bands at 4 k-points): 22 s on 4 vCPUs (Intel Xeon Platinum 8259CL).", "Our DFT code, r²SCAN DFPT Γ-point phonons, permittivity and Born charges with their ground state (16 atoms, 63 k-points, 63-point k-mesh for the density and further k-points of its own for the field's response): 81 s on 4 vCPUs (Intel Xeon 6975P-C).", "pydefect, finite-size charge corrections, 36 runs: 1 to 3 s each on 4 vCPUs (AMD EPYC), summing to 71 s.", "Its runs, timed or not, include those on the perfect crystal, and the semilocal search for the defect's structures."]}}